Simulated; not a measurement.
{"formula": "LaC6N9", "space_group": "Cmcm", "property": "electric field gradients and quadrupole couplings", "method": {"name": "r²SCAN", "program": "dft", "known_error": "In our tests on 74 crystals, 83 quadrupole couplings of various elements lay typically 10% from the measured ones, and within 25% four times in five, though small ones can be far off."}, "notes": ["The gradients are for atoms at rest. Vzz is the tensor's principal value of largest size. A coupling is the size of eQVzz/h, for the isotope's tabulated quadrupole moment Q (Stone, IAEA, INDC(NDS)-0833, 2021). A site's number counts its element's sites in the structure's order.", "The remaining notes are on the crystal's structure and ground state.", "The gap in r²SCAN is typically 20 to 30% too narrow, by our tests."], "caution": "Some of these results are doubtful; see the notes after them.", "values": {"sites": {"La": {"Vzz_1e21_V_per_m2": -10.8, "asymmetry": 0.28, "isotope": "139La", "quadrupole_coupling_size_MHz": 53.8, "highest_NQR_line_MHz": 11.4}, "C1": {"Vzz_1e21_V_per_m2": -2.78, "asymmetry": 0.19}, "C2": {"Vzz_1e21_V_per_m2": -2.78, "asymmetry": 0.12}, "N1": {"Vzz_1e21_V_per_m2": 7.94, "asymmetry": 0.59, "Vzz_axis": "along a", "isotope": "14N", "quadrupole_coupling_size_MHz": 3.93, "highest_NQR_line_MHz": 3.52}, "N2": {"Vzz_1e21_V_per_m2": 7.83, "asymmetry": 0.53, "Vzz_axis": "along a", "isotope": "14N", "quadrupole_coupling_size_MHz": 3.87, "highest_NQR_line_MHz": 3.42}, "N3": {"Vzz_1e21_V_per_m2": -3.11, "asymmetry": 1.0, "isotope": "14N", "quadrupole_coupling_size_MHz": 1.54, "highest_NQR_line_MHz": 1.54}, "N4": {"Vzz_1e21_V_per_m2": -3.33, "asymmetry": 0.84, "Vzz_axis": "towards a neighbouring C", "isotope": "14N", "quadrupole_coupling_size_MHz": 1.65, "highest_NQR_line_MHz": 1.58}}}, "structure": {"cell": {"a": 7.965, "b": 11.714, "c": 10.372}, "sites": [["La", "4c", 0, 0.2131, 0.25], ["C", "8g", 0.1408, 0.9137, 0.25], ["C", "16h", 0.1418, 0.3556, 0.5497], ["N", "4c", 0, 0.9696, 0.25], ["N", "8f", 0, 0.3412, 0.0098], ["N", "8g", 0.2284, 0.3692, 0.25], ["N", "16h", 0.225, 0.1349, 0.0949]], "relaxed_in": "r²SCAN", "starting_structure": "a calculated one from the Materials Project"}, "ground_state": {"method": "r²SCAN", "program": "dft", "energy_above_hull_meV_per_atom": 279, "magnetic_order": "none"}, "notes_on_the_results": {"notes": ["By Löwdin's projections, N1's p orbital along the axis of Vzz holds 1.12 electrons, and the two across it 1.47 each on average; N2's p orbital along the axis of Vzz holds 1.12 electrons, and the two across it 1.48 each on average; N4's p orbital along the axis of Vzz holds 1.41 electrons, and the two across it 1.23 each on average. These counts move charge from anions to cations, so they compare only between sites with like neighbours, and to about 0.03 electron. In our tests such counts followed large changes of a gradient, but not always those of about 10%.", "Where the asymmetry is near 1, Vzz's sign and axis say little."]}, "run_times": {"this_property": ["r²SCAN single point with electric field gradients (32 atoms, 96 k-points): 9 s on 16 vCPUs (AMD EPYC).", "r²SCAN single point (32 atoms, 96 k-points): 12 s on 16 vCPUs (AMD EPYC).", "Together these used 5.6 vCPU-minutes."]}}